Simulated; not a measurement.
{"formula": "RbBiHgCl6", "space_group": "P-31c", "property": "electric field gradients and quadrupole couplings", "method": {"name": "r²SCAN+rVV10", "program": "dft", "known_error": "These runs use's own PAW data, which differ from the ground state's."}, "notes": ["Spin–orbit coupling is left out, which can move the gradients at and beside Bi and Hg. In our tests it moved some heavy elements' by next to nothing, and Bi's in Bi₂Se₃ by over half.", "We haven't compared a gradient at Hg with measurement, so the known error doesn't cover it."], "caution": "The crystal's structure or ground state is in some doubt; see the notes after the results.", "values": {"sites": {"Rb": {"Vzz_1e21_V_per_m2": -0.4, "asymmetry": 0.0, "isotope": "87Rb", "quadrupole_coupling_size_MHz": 1.3, "highest_NQR_line_MHz": 0.651}, "Bi": {"Vzz_1e21_V_per_m2": 0.72, "asymmetry": 0.0, "Vzz_axis": "along c", "isotope": "209Bi", "quadrupole_coupling_size_MHz": 7.32, "highest_NQR_line_MHz": 1.22}, "Hg": {"Vzz_1e21_V_per_m2": -0.107, "asymmetry": 0.0, "isotope": "201Hg", "quadrupole_coupling_size_MHz": 0.998, "highest_NQR_line_MHz": 0.499}, "Cl": {"Vzz_1e21_V_per_m2": -9.17, "asymmetry": 0.58, "isotope": "35Cl", "quadrupole_coupling_size_MHz": 18.1, "highest_NQR_line_MHz": 9.55}}}, "structure": {"cell": {"a": 7.027, "c": 13.698}, "sites": [["Rb", "2b", 0, 0, 0], ["Bi", "2c", "1/3", "2/3", 0.25], ["Hg", "2d", "2/3", "1/3", 0.25], ["Cl", "12i", 0.0046, 0.3792, 0.6361]], "relaxed_in": "r²SCAN+rVV10", "starting_structure": "a calculated one from the Alexandria database"}, "ground_state": {"method": "r²SCAN+rVV10", "program": "dft", "energy_above_hull_meV_per_atom": 42, "magnetic_order": "none"}, "notes_on_the_results": {"notes": ["The gradients are for atoms at rest. Vzz is the tensor's principal value of largest size. A coupling is the size of eQVzz/h, for the isotope's tabulated quadrupole moment Q (Stone, IAEA, INDC(NDS)-0833, 2021, and for Bi arXiv:2503.19488).", "By Löwdin's projections in the DFT code, Bi's p orbital along the axis of Vzz holds 0.60 electrons, and the two across it 0.61 each on average. These counts move charge from anions to cations, so they compare only between sites with like neighbours, and to about 0.03 electron. In our tests an imbalance of under 0.2 electron followed the gradient poorly.", "The remaining notes are on the crystal's structure and ground state.", "Spin–orbit coupling narrows the gap in r²SCAN+rVV10 little, if at all. In our tests on such compounds of Pb, Bi or Po, that gap was typically 20 to 30% narrower than HSE06's, which may itself be too wide."]}, "run_times": {"this_property": ["r²SCAN+rVV10 single point with electric field gradients (18 atoms, 75 k-points): 27 s on 4 vCPUs (Intel Xeon).", "r²SCAN+rVV10 single point (18 atoms, 75 k-points): 10 s on 16 vCPUs (Intel Xeon).", "Together these used 4.5 vCPU-minutes."]}}